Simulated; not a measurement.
{"formula": "Pd2PtZn4", "space_group": "Cmmm", "property": "Bader charges", "method": {"name": "r²SCAN, with Bader's analysis of the density", "program": "our DFT code", "known_error": "In our tests on over 100 crystals, our DFT code's and VASP's mean charges of an element differed by 0.01 e in the median, and by about 0.3 e at most, in perchlorates, where our DFT code's match a calculation with all the electrons."}, "notes": ["A Bader charge is not an oxidation state: in a salt it's usually smaller, and in an alloy it also counts how the atoms share the space.", "Our own script averages the atoms' charges, and gives any maximum of the density on a bond between two like atoms of a non-metal or metalloid to those atoms.", "Electrons between the atoms, as in an electride, count as an atom's unless the density has a maximum there.", "The values leave out spin–orbit coupling."], "structure": {"cell": {"a": 5.877, "b": 8.532, "c": 4.267}, "sites": [["Pd", "4i", 0, 0.2622, 0], ["Pt", "2c", 0.5, 0, 0.5], ["Zn", "4f", 0.25, 0.25, 0.5], ["Zn", "4g", 0.2243, 0, 0]], "relaxed_in": "r²SCAN", "starting_structure": "a calculated one from the Alexandria database"}, "values": {"mean_charges_e": {"Pd": -0.53, "Pt": -0.89, "Zn": 0.49}, "mean_basin_volumes_Å3": {"Pd": 17.4, "Pt": 20.7, "Zn": 12.9}}, "ground_state": {"method": "r²SCAN", "program": "our DFT code", "energy_above_hull_meV_per_atom": 55, "magnetic_order": "none"}, "run_times": {"this_property": ["Our DFT code, r²SCAN single point with Bader charges (7 atoms, 768 k-points): 24 s on 4 vCPUs (AMD EPYC)."]}}